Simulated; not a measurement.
{"formula": "Ba8AgBi5", "space_group": "I-4", "property": "orbital make-up of the electronic states", "method": {"name": "r²SCAN+rVV10, with Löwdin's projections of the states", "program": "our DFT code", "known_error": "In our tests on 61 crystals, our DFT code and VASP agreed within 0.05 eV on a centre and 1 point on a share nine times in ten, but another choice of orbitals often changes a share by 10 to 60% of itself, and typically moves a centre by 0.1 eV, or by 0.3 for an early metal's d and 0.7 for a metal's p."}, "notes": ["Our DFT code projects the states on free atoms' orbitals, made orthogonal by Löwdin's method, and our own script averages over energy, so counts and shares are approximate.", "A shell's centre is the mean energy of the middle 80% of its filled states, over all its element's atoms, and its marks are the means around their 10% and 90% points. Its count includes its share of the bonds, so a formally empty shell has one too.", "Energies are from the valence-band top, and states are counted down to −12 eV, or −17 for Ba 5p, Bi 6s and Bi 6p. A shell may have gaps between its marks, so its centre is a mean and needn't be a level. Weight in a distant band can pull a mark far out, and the centre too.", "The shares of the highest filled and the lowest empty state are means over any states that are degenerate with them. Those within 0.3 eV can differ, since a flatter band nearby can outweigh that state.", "The rest of the states lies in shells that aren't named, such as most elements' outer s, or in no orbital, as between the atoms. Most metals' empty p shells aren't projected on, so their neighbours' counts and shares take in part of that weight.", "The empty d shell of Ba is projected on for the shares, and not for the counts.", "The d shell of Ba is wide enough to take in part of the neighbours' states, so its weight in the filled states can be too high.", "These states are calculated without spin–orbit coupling, which would split Ba 5p and Bi 6p, and could mix or swap the make-up of the band edges.", "The remaining notes are on the crystal's structure and ground state.", "The ground state's two gaps alone don't show whether spin–orbit coupling has inverted the bands.", "With spin–orbit coupling a gap in r²SCAN+rVV10 is usually too narrow, unless the bands are inverted, so it needn't be nearer the real one than the gap without."], "caution": "The crystal's structure or ground state is in some doubt; see the notes after the results.", "structure": {"cell": {"a": 10.583, "c": 10.557}, "sites": [["Ba", "8g", 0.0741, 0.1823, 0.312], ["Ba", "8g", 0.0751, 0.3301, 0.9492], ["Ag", "2a", 0, 0, 0], ["Bi", "2c", 0, 0.5, 0.25], ["Bi", "8g", 0.1294, 0.2515, 0.6296]], "relaxed_in": "r²SCAN+rVV10", "starting_structure": "a calculated one from the Alexandria database"}, "values": {"filled_shells": {"Ba 5p": {"electrons_per_atom": 6.0, "centre_eV": -13.57, "lower_mark_eV": -13.9, "upper_mark_eV": -13.4}, "Ag 4d": {"electrons_per_atom": 10.0, "centre_eV": -4.37, "lower_mark_eV": -4.4, "upper_mark_eV": -4.3}, "Bi 6s": {"electrons_per_atom": 1.8, "centre_eV": -9.36, "lower_mark_eV": -9.9, "upper_mark_eV": -9.2}, "Bi 6p": {"electrons_per_atom": 4.9, "centre_eV": -0.86, "lower_mark_eV": -1.7, "upper_mark_eV": -0.2}}, "shares_within_0.3_eV_of_the_valence_band_top_percent": {"Bi 6p": 70, "Ba 5d": 24, "the rest": 5}, "shares_within_0.3_eV_of_the_conduction_band_bottom_percent": {"Ba 5d": 69, "Bi 6p": 7, "Bi 6s": 1, "the rest": 23}, "shares_of_the_highest_filled_state_percent": {"Bi 6p": 73, "Ba 5d": 22, "the rest": 5}, "shares_of_the_lowest_empty_state_percent": {"Ba 5d": 72, "Bi 6p": 5, "Bi 6s": 1, "the rest": 22}}, "ground_state": {"method": "r²SCAN+rVV10", "program": "our DFT code", "energy_above_hull_meV_per_atom": 1, "magnetic_order": "none"}, "notes_on_the_results": {"notes": ["The highest energy at which Ba 5p holds most of the states is −13.33 eV, and the next band begins 3.60 eV above that.", "The remaining notes are on the crystal's structure and ground state.", "At its size, the gap in r²SCAN+rVV10 is typically 20 to 40% too narrow, by our tests, and can be under half the real one."]}, "run_times": {"this_property": ["Our DFT code, r²SCAN+rVV10 single point with density of states, 2 runs (14 atoms, 4×4×4 k-mesh, 8×8×8 k-mesh for the density of states): 79 to 87 s each on 16 vCPUs (AMD EPYC).", "Of these, the runs added for the analysis of the shells (methods run: r²SCAN+rVV10) used 23 vCPU-minutes.", "Of these, the runs added for the analysis of the band edges (methods run: r²SCAN+rVV10) used 21 vCPU-minutes.", "A calculation may also rest on runs that weren't added for it."]}}